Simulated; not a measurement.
{"formula": "AlTiV2O6", "space_group": "R3", "property": "surface energy and band edges", "of": {"face": "(1 0 -1 4)", "terminations": ["O, with 2 O at 0.67 Å beneath it as cut", "O, with 2 O at 0.87 Å beneath it as cut"]}, "method": {"name": "r²SCAN+U (U = 1.4 eV on Ti and 1 eV on V) on a slab, with HSE06 for the band edges that are marked so", "program": "dft", "known_error": "Magnets with a gap are untested, and on ten faces of other crystals ionisation energies were on average 0.8 eV too low in r²SCAN and 0.4 eV off in HSE06, and up to 1.7 and 1.1 too low. No slab in those tests had a U."}, "notes": ["The slab was started in the crystal's magnetic order, and no other was tried at the face.", "The band edges are the crystal's own, and leave out the face's states in the gap, which either side may hold.", "The moments are sizes, for each element's outermost atoms, however deep those lie. Each is within a sphere whose radius is about 0.4 of its atom's shortest bond, so a change in that bond at the face changes the value by that alone.", "The cut parts a slightly buckled plane of atoms, and a face that ends in the whole plane can have very different values.", "The cut breaks 10.9 V–O (2.03 to 2.10 Å), 8.2 Ti–O (1.92 to 2.10 Å) and 2.7 Al–O (2.02 Å) bonds per nm², for the two new faces together.", "The slab's two sides differ, so its energy and stress are their means, and any pair of numbers is in the order of the terminations.", "The slab is bare and stoichiometric. A learned potential (PET-OMat) chose its cut and starting positions, from which r²SCAN+U relaxed it, with its middle held. A reconstruction may have been missed.", "The remaining notes are on the crystal's structure and ground state.", "In our tests on oxides, the gap in r²SCAN with a U missed measured ones by 0.5 eV on average, and was about as often too wide as too narrow.", "r²SCAN+U can choose the wrong magnetic order, or give one to a crystal that really has none."], "caution": "Some of these results are doubtful; see the notes after them.", "structure": {"cell": {"a": 4.993, "c": 13.724}, "sites": [["Al", "3a", 0, 0, 0], ["Ti", "3a", 0, 0, 0.4981], ["V", "3a", 0, 0, 0.2028], ["V", "3a", 0, 0, 0.7001], ["O", "9b", 0.0129, 0.3776, 0.2695], ["O", "9b", 0.0207, 0.6492, 0.7636]], "relaxed_in": "r²SCAN+U (U = 1.4 eV on Ti and 1 eV on V)", "starting_structure": "a calculated one from the Alexandria database", "slab": {"atoms": 120, "thickness_A": 16.1, "surface_cell": {"a": 4.99, "b": 14.72, "gamma": 90.0}}}, "values": {"mean_surface_energy_J_per_m2": 1.61, "ionisation_energy_eV": [4.77, 5.04], "electron_affinity_eV": [4.15, 4.42], "ionisation_energy_hse06_eV": [5.1, 5.26], "electron_affinity_hse06_eV": [3.73, 3.89], "filled_surface_states_above_valence_top_eV": 0.26, "mean_tensile_surface_stress_averaged_over_directions_N_per_m": 1.9, "outer_atoms_move_out_from_slab_middle_A": [{"O": -0.04}, {"O": {"least": -0.5, "greatest": -0.24}}], "moment_within_spheres_of_topmost_atoms_μB": [{"V": 1.46}, {"V": {"least": 1.44, "greatest": 2.08}}], "their_moment_within_spheres_in_the_crystal_μB": [{"V": {"least": 1.57, "greatest": 1.97}}, {"V": {"least": 1.57, "greatest": 1.97}}]}, "ground_state": {"method": "r²SCAN+U", "program": "dft", "energy_above_hull_meV_per_atom": 46, "magnetic_order": "antiferromagnetic"}, "notes_on_the_results": {"notes": ["Those differ slightly, which adds to the error of any difference between the runs, and can by itself fail a check.", "Relaxing moves O atoms by up to 1.6 Å, so the values are of a face that has rearranged, and may no longer end as it was cut.", "In HSE06 the crystal and the slab may have their open shells in different states, so its band edges are less sure.", "In the slab's middle, the orbitals that have a U started from the crystal's own filling. Near its faces they went on from a thinner slab's, which had started from that too. The free atoms were slightly shaken. Some or all of the outer Ti and V ions ended in another filling than the crystal's. The outer ions' other fillings weren't searched, and one may lie lower.", "Another cut of this face, which the learned potential puts about as low or lower, wasn't calculated to the end or failed a check."]}, "run_times": {"this_property": ["The learned potential PET-OMat, first guess at the structure, which DFT may not use (20 atoms): 10 s on 4 vCPUs (Intel Xeon).", "The learned potential PET-OMat, screening and relaxations of candidate slabs, 5 runs: from 54 s (at most 96 atoms, 1 face) to 8.2 min (at most 200 atoms, 8 faces) on 16 vCPUs (AMD EPYC), summing to 16 min.", "r²SCAN+U single point, 29 runs (spin-polarised): from 21 s (20 atoms, 180 k-points) to 46 min (60 atoms, 121 k-points, cell with vacuum) on 16 vCPUs, summing to 4.3 h.", "r²SCAN+U single point, with its SCF unconverged, 3 runs (spin-polarised, cell with vacuum): from 56 min (120 atoms, 12 k-points) to 3.0 h (100 atoms, 55 k-points) on 32 vCPUs, summing to 5.0 h.", "r²SCAN+U single point, out of memory, 3 runs (spin-polarised, cell with vacuum): from 13 s (120 atoms, 44 k-points) to 22 s (100 atoms, 55 k-points) on 32 vCPUs, summing to 51 s.", "r²SCAN+U single point, 3 runs (spin-polarised, cell with vacuum): from 30 min (120 atoms, 12 k-points) to 2.1 h (100 atoms, 55 k-points) on 32 vCPUs, summing to 3.3 h.", "r²SCAN+U single point (60 atoms, 36 k-points, spin-polarised, cell with vacuum): 24 min on 16 vCPUs (Intel Xeon).", "r²SCAN+U relaxation in a fixed cell, 15 runs (spin-polarised): from 54 s (20 atoms, 162 k-points, 6 steps) to 31 min (120 atoms, 10 k-points, cell with vacuum, 18 steps) on 16 vCPUs, summing to 2.5 h.", "r²SCAN+U relaxation in a fixed cell (40 atoms, 25 k-points, spin-polarised, cell with vacuum, 7 steps): 21 min on 16 vCPUs (Intel Xeon).", "HSE06 single point with band energies (20 atoms, 49 k-points, bands at 1 k-point, spin-polarised): 38 s on 16 vCPUs (Intel Xeon).", "r²SCAN+U single point with band energies (20 atoms, 49 k-points, bands at 1 k-point, spin-polarised): 27 s on 4 vCPUs (Intel Xeon).", "r²SCAN+U single point with band energies, 2 runs (spin-polarised): 9 s (20 atoms, 108 k-points, bands at 1 k-point) and 13 min (120 atoms, 12 k-points, bands at 22 k-points, cell with vacuum) on 16 vCPUs (Intel Xeon).", "HSE06 single point (40 atoms, 25 k-points, spin-polarised, cell with vacuum): 18 h on 16 vCPUs (Intel Xeon).", "HSE06 single point (80 atoms, 8 k-points, spin-polarised, cell with vacuum): 3.2 h on 32 vCPUs (Intel Xeon).", "HSE06 single point, unfinished (60 atoms, 15 k-points, spin-polarised, cell with vacuum): 10 h on 16 vCPUs (Intel Xeon).", "Together these used 939 vCPU-hours.", "These runs were for 7 cuts of its faces together."]}}